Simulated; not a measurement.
{"formula": "Ca2ScWO6", "space_group": "C2/m", "property": "magnetic ordering temperature, exchange couplings and magnons", "method": {"name": "r²SCAN+U (U = 3 eV on W) fit to collinear orders' energies, with a classical Monte Carlo", "program": "The DFT code and UppASD 6.0.2", "known_error": "On oxides and fluorides with a U it was mostly too low, and came within a quarter of the measured ordering temperature for 7 of 9 in our first test but only 1 of 11 in a second, where it gave 0.1 to 2 times the measured one, and it was far too high for a ferromagnetic iodide."}, "notes": ["The couplings are from the energies of collinear orders, with the relaxed crystal held. 18 runs were made, in cells of up to 40 atoms. The k-meshes have 16 to 36 points.", "The Curie–Weiss temperature is much rougher than an ordering temperature, and can have the wrong sign where couplings compete.", "A coupling's neighbours are the number of such pairs that an atom of its first site has, on average.", "With the same couplings, quantum spins S would have mean-field and Curie–Weiss temperatures (S + 1)/S times as large as these classical ones.", "With a U the couplings and magnons may still be too strong. Classical spins order too low, which can hide that in the temperature.", "The values leave out spin–orbit coupling.", "The remaining notes are on the crystal's structure and ground state.", "The gap in r²SCAN+U may be too narrow, but a U on Mo or W can also open a gap in a crystal that is really a metal.", "The magnetic orders were compared without spin–orbit coupling, which is strong on W, and can change which is lowest.", "r²SCAN+U can choose the wrong magnetic order, or give one to a crystal that really has none.", "A U can give moments to a compound with one d electron that really has none, as it does the metal SrVO₃, and VO₂, whose ions really pair."], "caution": "Some of these results are doubtful; see the notes after them.", "values": {"neel_temperature_K": 24, "mean_field_temperature_K": 63, "curie_weiss_temperature_K": -65, "model_keeps_the_order": true, "magnon_bandwidth_meV": 33, "fastest_magnon_speed_km_per_s": 23, "mean_spins_with_what_they_induce_μB": {"W": 1.0}, "chief_couplings": [{"pair": "W–W", "distance_Å": 5.55, "neighbours": 4, "spins": "half opposed", "J_meV": 0.18}, {"pair": "W–W", "distance_Å": 5.59, "neighbours": 2, "spins": "opposed", "J_meV": -2.62}, {"pair": "W–W", "distance_Å": 5.63, "neighbours": 2, "spins": "opposed", "J_meV": -5.84}, {"pair": "W–W", "distance_Å": 7.94, "neighbours": 4, "spins": "parallel", "J_meV": -0.16}]}, "structure": {"cell": {"a": 9.564, "b": 5.631, "c": 5.593, "beta": 125.75}, "sites": [["Ca", "4i", 0.2492, 0, 0.7742], ["Sc", "2a", 0, 0, 0], ["W", "2d", 0, 0.5, 0.5], ["O", "4i", 0.2645, 0, 0.3686], ["O", "8j", 0.059, 0.254, 0.805]], "relaxed_in": "r²SCAN+U (U = 3 eV on W)", "starting_structure": "a calculated one from the Alexandria database"}, "ground_state": {"method": "r²SCAN+U", "program": "dft", "energy_above_hull_meV_per_atom": 34, "magnetic_order": "antiferromagnetic"}, "notes_on_the_results": {"notes": ["They are fitted to E = −Σ J e·e over pairs of unit vectors, so a positive J favours parallel spins. There are 6 couplings, out to 7.9 Å, which take in those of longer bonds. Of the couplings, 2 are too small to tell from none, and taken as none. The fit misses the energies by 0.01 meV per spin, where those energies span 17 meV per spin.", "All of one atom's couplings add up to: W +16.3 meV. In such a sum each counts as positive where it favours this order. In the model, parallel spins lie 17 meV per spin above this order, with the structure held.", "In the model this order is stable against every small turn, so no spiral, canting or other order lies lower.", "In one direction its order has next to no stiffness, since its layers or chains are hardly coupled or since couplings cancel, and a lone layer or chain of such spins never quite orders. So the Monte Carlo's figure is only an estimate: the temperature at which the order spreads across the finite sample that was simulated, or across one of its layers. Whether and where the real crystal orders would depend on its anisotropy and on quantum fluctuations, which are left out.", "The magnons are from linear spin-wave theory without anisotropy. The long waves' speed in the slowest direction couldn't be settled.", "The remaining notes are on the crystal's structure and ground state.", "The lowest calculated mixture of competing phases rests on the fitted energy of W, with which that metal's compounds are usually off by 0.1 eV for each of its atoms, and seldom by over 0.3. Alloys and other metal-rich compounds of W are left out in r²SCAN+U, and one of them might lower the mixture."]}, "run_times": {"this_property": ["r²SCAN+U single point, 12 runs (spin-polarised): from 9 s (20 atoms, 32 k-points) to 21 s (40 atoms, 16 k-points) on 16 vCPUs (AMD EPYC), summing to 3.1 min.", "r²SCAN+U single point, 6 runs (20 atoms, spin-polarised): from 23 s (36 k-points) to 29 s (32 k-points) on 4 vCPUs (AMD EPYC), summing to 2.6 min.", "UppASD, classical Heisenberg Monte Carlo temperature scan with the model's ground state and spin waves (2 spins and 12 couplings per cell, supercells of some thousands of spins): 39 s on 16 vCPUs (AMD EPYC).", "Together these used 70 vCPU-minutes."]}}